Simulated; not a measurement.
{"formula": "Ag2Al2TeS3", "space_group": "C2", "property": "point defect", "of": {"defect": "Te on Al's site"}, "method": {"name": "r²SCAN supercell at one k-point, searched from several starting structures in PBEsol, corrected for its size, and set against HSE06's band edges", "program": "VASP 6.6.1, with our DFT code for the band edges and the permittivity, and pydefect 0.10.1 for the correction"}, "notes": ["Charges from +3 to −3 were calculated, in a supercell of 48 atoms whose images lie 10.7 Å apart. There, at one mean-value k-point, away from Γ, VASP relaxed 28 defect structures with PBEsol, and then, with r²SCAN, the best at each charge that the defect held. A relaxation stops, often at its first step in the second functional, once it is predicted to gain under 4 meV more in the first or 8 meV in the second, and that gain is counted. One that runs out of steps may have up to 50 meV left. The size correction (after Kumagai and Oba) uses a static permittivity of 8.0 to 8.7 by axis.", "The remaining notes are on the crystal's structure and ground state.", "r²SCAN puts Cu's and Ag's filled d levels too high, so such a compound's gap is typically 0.6 to 1.1 eV too narrow, and can close."], "caution": "Some of these results are doubtful; see the notes after them.", "values": {"host_band_gap_eV": 2.6, "stable_charges": [1, 0, -1, -2], "transition_levels": [{"charges": "+1/0", "above_valence_band_eV": 1.13, "below_conduction_band_eV": 1.46}, {"charges": "0/-1", "above_valence_band_eV": 1.52, "below_conduction_band_eV": 1.07}, {"charges": "-1/-2", "above_valence_band_eV": 2.26, "below_conduction_band_eV": 0.33}], "formation_energy_with_fermi_level_at_valence_band_top_eV": {"+2": 1.72, "+1": 1.3, "0": 2.44, "-1": 3.96, "-2": 6.22, "-3": 9.21}, "formation_energy_with_fermi_level_in_mid_gap_eV": 2.44, "growth_for_these_energies": {"favours_the_defect": "most", "chemical_potentials_from_elements_at_0_K_eV": {"Te": 0.0, "Al": -1.95}, "in_equilibrium_with": ["the phases into which the crystal would decompose, in its place", "elemental Te", "solid Ag₂Te from our own calculations", "solid Al₂S₃ from the Materials Project", "solid AgAlS₂ from the Materials Project"]}, "opposite_growth": {"chemical_potentials_from_elements_at_0_K_eV": {"Te": -0.31, "Al": -1.13}, "in_equilibrium_with": ["the phases into which the crystal would decompose, in its place", "elemental Ag", "solid Ag₂Te from our own calculations", "solid AgAlTe₂ from the Materials Project"], "adds_to_formation_energy_eV": 1.12}, "unpaired_electrons": {"+1": 0, "0": 1, "-1": 0, "-2": 1}, "capture_of_a_carrier": {"charge_before": 1, "captures": "electron", "zero_phonon_line_eV": 1.46, "relaxation_energy_eV": 0.49, "mean_phonon_energy_meV": 22, "huang_rhys_factor": 21.7, "classical_barrier_to_nonradiative_capture_eV": 0.49, "emission_peak_if_radiative_eV": 0.98, "emission_width_at_300_K_eV": 0.38}}, "structure": {"cell": {"a": 12.043, "b": 5.796, "c": 6.028, "beta": 117.45}, "sites": [["Ag", "4c", 0.1412, 0, 0.8708], ["Al", "4c", 0.1313, 0.544, 0.3967], ["Te", "2a", 0, 0.3008, 0], ["S", "2b", 0, 0.7446, 0.5], ["S", "4c", 0.2496, 0.2874, 0.6989]], "relaxed_in": "r²SCAN", "starting_structure": "a calculated one from the Open Quantum Materials Database"}, "ground_state": {"method": "r²SCAN", "program": "our DFT code", "energy_above_hull_meV_per_atom": 49, "magnetic_order": "none"}, "notes_on_the_results": {"notes": ["Aligned by the mean electrostatic potential, HSE06's valence-band top lies 0.45 eV below r²SCAN's, and its conduction-band bottom 0.09 eV above r²SCAN's, whose gap is 2.06 eV with the supercell's settings. These values leave out spin–orbit coupling, which narrows the ground state's gap by 0.05 eV. Unless it is said below, a deep level stays put while those edges move, so its depth changes by that edge's shift.", "At a charge of +1, it has 3 S at 2.55 to 2.64 Å and 1 Te at 2.88 Å, where Al had 3 S at 2.27 Å and 1 Te at 2.59 Å, and lies 0.4 Å off the site. At a charge of 0, with one unpaired electron and 67% of the atoms' spin on two Te, it has 3 S at 2.53 to 2.66 Å and 1 Te at 3.24 Å, where Al had 3 S at 2.27 Å and 1 Te at 2.59 Å, and lies 0.7 Å off the site. At a charge of −1, it has 2 S at 2.52 to 2.76 Å, 1 Ag at 2.81 Å and 1 Te at 2.91 Å, where Al had 3 S at 2.27 Å and 1 Te at 2.59 Å (of which 1 S is now 3.38 Å away), and lies 1.2 Å off the site, and one S atom has moved 1.1 Å away from the defect's site. At a charge of −2, with one unpaired electron and 73% of the atoms' spin on two Te, it has 2 S at 2.48 to 2.92 Å, 1 Ag at 2.75 Å and 1 Te at 3.20 Å, where Al had 3 S at 2.27 Å and 1 Te at 2.59 Å (of which 1 S is now 3.45 Å away), and lies 1.4 Å off the site, and one S atom has moved 1.5 Å away from the defect's site.", "At a charge of −3 it or the atoms near it can rearrange, but the best such structure that was found misses being stable by 0.38 eV where it comes nearest: it has 2 S at 2.52 to 2.90 Å, 1 Al at 2.68 Å and 1 Ag at 2.73 Å, where Al had 3 S at 2.27 Å and 1 Te at 2.59 Å (of which 1 Te is now 3.54 Å away and 1 S is now 3.45 Å away), and lies 1.5 Å off the site, and one S atom has moved 1.5 Å away from the defect's site.", "These energies put the crystal 49 meV per atom above its competing phases of other formulas, so it is taken as level with them, which narrows the chemical potentials' range or fixes them.", "At a charge of +1 the defect can capture an electron from the conduction-band bottom, which frees 1.46 eV. The atoms then move, by 6.1 amu^½ Å in mass-weighted distance, and give 0.49 eV to phonons, so the emission peaks at 0.98 eV. Of that relaxation, 0.09 eV is the correction for the cell's size, mostly for the ions' polarisation beyond it. The motion and its forces are only those within the cell. By the forces that set off that motion, the phonons' mean energy is 22 meV, and so the Huang–Rhys factor is 22. That makes the band 0.25 eV wide at half its height in the cold, and 0.38 eV at 300 K. The two states' parabolas cross 0.49 eV up, which is the classical barrier to capture without light. Any error in HSE06's gap passes into these energies. Stiff modes rule the phonons' mean energy, so the Huang–Rhys factor is a lower bound. In our tests in GaN, this method's emission peaks were 0.15 to 0.9 eV too low.", "With the Fermi level at the valence-band top, the formation energy is 2.56 eV at a charge of +3. By these runs that charge is never stable, and in a larger cell the defect may not keep it.", "At a charge of +2, where it isn't stable, the last carriers may be the band's own, which only so small a cell holds near the defect. Only the nearest neighbours are listed, so longer bonds may be left out. HSE06 often makes so wide a gap too narrow, by a few tenths of an eV or, in the widest, by over 2 eV, so levels may lie further from one edge or both than is given, and one just inside the true gap may be missed. The edges' error also passes into the formation energies of charged states, and of those with a shallow or localised carrier."], "on_the_method": {"known_error": "This sort of defect wasn't checked systematically, but donors' levels deeper than 0.1 eV were 0.4 eV from measured ones on average, and anion vacancies' 0.6 eV; formation energies were 0.5 eV off for Schottky and Frenkel pairs, nearly all in halides, and a like calculation of neutral oxygen vacancies was 0.8 eV off."}}, "run_times": {"this_property": ["Our DFT code, r²SCAN single point (8 atoms, 60 k-points): 9 s on 4 vCPUs (AMD EPYC).", "Our DFT code, HSE06 single point with band energies (8 atoms, 60 k-points, bands at 3 k-points): 64 s on 16 vCPUs (AMD EPYC).", "Our DFT code, r²SCAN single point with band energies (8 atoms, 5×5×5 k-mesh, bands at 4 k-points): 18 s on 4 vCPUs (AMD EPYC).", "Our DFT code, r²SCAN DFPT Γ-point phonons, permittivity and Born charges with their ground state (8 atoms, 96 k-points, further k-points of its own for the field's response): 30 s on 16 vCPUs (AMD EPYC).", "pydefect, finite-size charge corrections, 32 runs: 2 to 4 s each on 4 vCPUs (AMD EPYC), summing to 72 s.", "Its runs, timed or not, include those on the perfect crystal, and any on an element, but not those behind its hull of competing phases."]}}